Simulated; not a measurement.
{"formula": "LiHI", "space_group": "C2/m", "property": "refractive index and optical absorption", "method": {"name": "r²SCAN with spin–orbit coupling, by independent particles, with the shift that would give HSE06's gap without the coupling, and without excitons, local fields or phonons", "program": "dft", "known_error": "In our tests it missed 15 measured gaps of compounds of Tl, Pb or Bi by 0.4 eV on average, mostly too low, and eight refractive indices were 4% too high."}, "notes": ["Each transition is smeared by 0.1 eV, which limits how well an onset is placed.", "Local fields would lower the index and the absorption most for light polarised perpendicular to its layers. In our tests on four layered semiconductors, that index less the one within the layers was 0.2 to 0.6 too high, so a large birefringence may be half the real one, and a small one many times too small or of the wrong sign.", "The onsets rest on HSE06's gap, which is too narrow in such halides, and leave out excitons, which lower a real edge and so take back part of that error. In our tests on five, that gap lay from 1.5 eV under the measured edge of absorption to 0.3 above it.", "The remaining notes are on the crystal's structure and ground state.", "The gap in r²SCAN+rVV10 is typically 20 to 30% too narrow, by our tests.", "With spin–orbit coupling a gap in r²SCAN+rVV10 is usually too narrow, so it needn't be nearer the real one than the gap without."], "values": {"refractive_index_at_long_wavelengths": 1.7, "electronic_permittivity": 2.9, "refractive_index_at_589_nm": 1.74, "refractive_index_at_589_nm_by_polarisation": {"at 24° from c": 1.72, "along b": 1.74, "at 24° from a": 1.76}, "birefringence_at_long_wavelengths": 0.038, "birefringence_at_589_nm": 0.042, "abbe_number": 29, "onset_of_direct_absorption_at_1_per_μm_eV": 5.85, "onset_above_band_gap_eV": 0.38, "onset_of_direct_absorption_at_10_per_μm_eV": 6.11, "direct_absorption_at_589_nm_per_μm": 0, "efficiency_of_an_ideal_solar_cell_0.5_μm_thick_by_direct_absorption_percent": 0.0}, "structure": {"cell": {"a": 7.978, "b": 4.623, "c": 8.465, "beta": 90.56}, "sites": [["Li", "4i", 0.1664, 0, 0.373], ["H", "4i", 0.4593, 0, 0.9782], ["I", "4i", 0.1685, 0, 0.7061]], "relaxed_in": "r²SCAN+rVV10", "starting_structure": "a calculated one from the Alexandria database"}, "ground_state": {"method": "r²SCAN+rVV10", "program": "dft", "energy_above_hull_meV_per_atom": 29, "magnetic_order": "none"}, "notes_on_the_results": {"notes": ["Every transition is moved up by 0.46 eV, which without the coupling would make the least direct gap 6.09 eV, as in HSE06. The coupling narrows r²SCAN's least direct gap by 0.27 eV, to 5.36 eV, which the shift makes 5.82 eV. It narrows r²SCAN's band gap by 0.28 eV, and the same change turns the 5.75 eV in HSE06 into 5.47 eV.", "The polarisations' onsets lie close together: their spread, from where one reaches 1 per μm to where all do, is 0.03 eV.", "Up to 13 eV, the mean ε₂, smoothed by 0.1 eV, has a peak of 7.0 at 8.6 eV.", "Without the coupling, by the same functional and shift, absorption would reach 1 per μm at 6.13 eV, which is 0.38 eV above its band gap of 5.75 eV; the index at 589 nm would be 1.74; the Abbe number would be 30.0; a film's efficiency would be 0.0%."]}, "run_times": {"this_property": ["r²SCAN single point, 2 runs (6 atoms): 7 s (60 k-points) and 15 s (256 k-points) on 4 vCPUs (Intel Xeon).", "r²SCAN single point with band energies, 2 runs (6 atoms, 60 k-points): 4 s (bands at 14 k-points) and 15 s (bands at 114 k-points) on 4 vCPUs (Intel Xeon).", "HSE06 single point with band energies (6 atoms, 36 k-points, bands at 4 k-points): 7 s on 16 vCPUs (Intel Xeon).", "r²SCAN+SOC single point with band energies (6 atoms, 60 k-points, with a search for the band edges over many further k-points): 8 s on 16 vCPUs (Intel Xeon).", "r²SCAN+SOC single point with independent-particle optics (6 atoms, 180 k-points, 4,860-point k-mesh for the optics, 106 bands): 7.2 min on 16 vCPUs (Intel Xeon).", "r²SCAN single point with independent-particle optics (6 atoms, 180 k-points, 4,860-point k-mesh for the optics, 53 bands): 2.1 min on 16 vCPUs (Intel Xeon).", "r²SCAN single point with independent-particle optics (6 atoms, 108 k-points, 53 bands, k·p interpolation between the k-points): 37 s on 4 vCPUs (Intel Xeon).", "Together these used 2.6 vCPU-hours."]}}